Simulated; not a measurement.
{"formula": "PbMoO4", "space_group": "I4_1/a", "property": "relaxed structure and ground state", "method": {"name": "SCAN", "program": "VASP 6.6.1", "in_general": "The crystal is relaxed with density functional theory in VASP, a plane-wave PAW code, using SCAN, a meta-GGA functional, with spin. DFT starts from a learned potential's guess (PET-MAD or PET-OMat) where that lies near the starting structure, and from the starting structure too where the guess goes far. A few collinear magnetic orders are tried wherever a moment survives, and the relaxation keeps the starting symmetry unless such an order lowers it. All this is at 0 K, for perfectly ordered crystals, without zero-point energy, spin–orbit coupling, a Hubbard U or long-range dispersion forces. VASP gives the energies, forces and stresses, and our own optimiser moves the atoms and the cell, with the stress corrected for the finite cutoff.", "caveats": ["Spin–orbit coupling, which is left out, may narrow this gap. In our tests on 186 insulators with lead, pooled over methods from PBE and r²SCAN to hybrids and G₀W₀, it took 0.3 eV off the gap in the median, and up to 1.4."]}, "values": {"volume_Å3_per_atom": 14.82, "density_g_per_cm3": 6.85, "formation_energy_eV_per_atom": -1.943, "band_gap_eV": 2.97, "least_direct_gap_eV": 3.11, "magnetic_order": "none"}, "structure": {"origin_choice": 2, "cell": {"a": 5.442, "c": 12.014}, "sites": [["Pb", "4a", 0, 0.25, 0.125], ["Mo", "4b", 0, 0.25, 0.625], ["O", "16f", 0.1413, 0.0177, 0.7065]], "relaxed_in": "SCAN", "starting_structure": "a measured one from the Crystallography Open Database", "before_relaxation": {"space_group": "I4_1/a", "origin_choice": 2, "cell": {"a": 5.431, "c": 12.106}, "sites": [["Pb", "4a", 0, 0.25, 0.125], ["Mo", "4b", 0, 0.25, 0.625], ["O", "16f", 0.1366, 0.0148, 0.7061]]}}, "measured": ["Measured at an unlisted temperature: a = 5.431 Å and c = 12.106 Å (Leciejewicz, Zeitschrift für Kristallographie 121, 158, 1965; COD 9008105). The relaxed volume is 0.4% smaller. In the measured cell, the relaxed fractional coordinates put every atom within 0.03 Å of its measured place."], "notes_on_the_results": {"notes": ["Relaxed PbMoO₄: space group I4_1/a, 12 atoms in the primitive cell, 14.82 Å³ per atom, 6.85 g/cm³", "Neighbours: Pb has 8 O (4 at 2.61 and 4 at 2.63 Å) [PbO₈ triangular dodecahedron]. Mo has 4 O at 1.77 Å [MoO₄ tetrahedron]. O has 1 Mo at 1.77 Å and 2 Pb at 2.61 and 2.63 Å. The shortest Pb–Mo distance is 3.85 Å.", "Formation energy: −1.943 eV per atom, from fcc Pb (space group Fm-3m), bcc Mo (space group Im-3m) and O₂ molecules.", "Magnetism: no moments survive from a start with parallel spins.", "Band gap (SCAN): 2.97 eV, indirect, from a point near k = (0.37, 0.4, 0.04) to a point near k = (0.47, 0.03, 0.08). The least direct gap is 3.11 eV, at a point near k = (0.47, 0.02, 0). Spin–orbit coupling, which is left out, may narrow this gap. In our tests on 186 insulators with lead, pooled over methods from PBE and r²SCAN to hybrids and G₀W₀, it took 0.3 eV off the gap in the median, and up to 1.4. Here k is in the reciprocal axes of the conventional cell."]}, "run_times": {"this_calculation": ["VASP, SCAN single point (12 atoms, 32 k-points, spin-polarised, light settings): 2.0 min on 4 vCPUs (AMD EPYC).", "The learned potential PET-OMat, finite-difference Hessian to precondition DFT's relaxation, 2 runs (12 atoms): 10 s each on 4 vCPUs (AMD EPYC).", "VASP, SCAN relaxation (12 atoms, 32 k-points, 5 steps): 7.0 min on 4 vCPUs (AMD EPYC).", "VASP, SCAN relaxation (12 atoms, 128 k-points, 3 steps): 2.4 min on 16 vCPUs (AMD EPYC).", "VASP, SCAN single point with band energies (12 atoms, 75 k-points, bands at 98 k-points): 14 min on 4 vCPUs (AMD EPYC).", "Together these used 2.2 vCPU-hours."]}}